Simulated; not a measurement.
{"formula": "Mg2AgAu", "space_group": "P4/mmm", "property": "electric field gradients and quadrupole couplings", "method": {"name": "r²SCAN", "program": "dft", "known_error": "These runs use's own PAW data, which differ from the ground state's."}, "notes": ["The gradients are for atoms at rest. Vzz is the tensor's principal value of largest size. A coupling is the size of eQVzz/h, for the isotope's tabulated quadrupole moment Q (Stone, IAEA, INDC(NDS)-0833, 2021).", "Spin–orbit coupling is left out, which can move the gradients at and beside Au. In our tests it moved some heavy elements' by next to nothing, and Bi's in Bi₂Se₃ by over half."], "caution": "Some of these results are doubtful; see the notes after them.", "structure": {"cell": {"a": 4.593, "c": 3.354}, "sites": [["Mg", "2e", 0, 0.5, 0.5], ["Ag", "1a", 0, 0, 0], ["Au", "1c", 0.5, 0.5, 0]], "relaxed_in": "r²SCAN", "starting_structure": "a calculated one from the Open Quantum Materials Database"}, "values": {"sites": {"Mg": {"Vzz_1e21_V_per_m2": -0.21, "asymmetry": 0.71, "isotope": "25Mg", "quadrupole_coupling_size_MHz": 1.02, "highest_NQR_line_MHz": 0.284}, "Ag": {"Vzz_1e21_V_per_m2": -0.19, "asymmetry": 0.0}, "Au": {"Vzz_1e21_V_per_m2": 4.72, "asymmetry": 0.0, "Vzz_axis": "along c", "isotope": "197Au", "quadrupole_coupling_size_MHz": 62.4, "highest_NQR_line_MHz": 31.2}}}, "ground_state": {"method": "r²SCAN", "program": "dft", "energy_above_hull_meV_per_atom": 14, "magnetic_order": "none"}, "notes_on_the_results": {"notes": ["By Löwdin's projections in the DFT code, Au's d orbitals hold 9.83 electrons, and dxy + dx²−y² − (dxz + dyz)/2 − dz² is −0.01, with z along the axis of Vzz. These counts move charge from anions to cations, so they compare only between sites with like neighbours, and to about 0.03 electron. A positive imbalance makes Vzz more positive, but uneven p orbitals, which aren't counted, often outweigh it.", "The gradient at Au is less sure than the known error says. Those of linear gold(I) were 11 to 38% too small, and those of square-planar gold(III) up to 1.9 mm/s off, most of all where the measured one is near zero.", "At Mg and Ag, a coarser mesh of k-points may change the gradient by up to a quarter, or by 0.04 × 10²¹ V/m² where it is small.", "The remaining notes are on the crystal's structure and ground state.", "The crystal lies 14 meV per atom above another structure of this formula, one from the Materials Project in space group Fm-3m."]}, "run_times": {"this_property": ["r²SCAN single point with electric field gradients (4 atoms, 13,872 k-points): 93 s on 4 vCPUs (Intel Xeon).", "r²SCAN single point with electric field gradients on a coarser k-mesh as a check (4 atoms, 5,408 k-points): 38 s on 4 vCPUs (Intel Xeon).", "r²SCAN single point (4 atoms, 2,744 k-points): 20 s on 4 vCPUs (AMD EPYC).", "Together these used 10 vCPU-minutes."]}}